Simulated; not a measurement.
{"formula": "RbZnBe3F9", "space_group": "P-6c2", "property": "point defect", "of": {"defect": "F vacancy", "site": ["F", "12l", 0.0817, 0.4213, 0.1192]}, "method": {"name": "DD-RSH-CAM supercell at one k-point, with the atoms held where r²SCAN left them after a search in PBEsol, and corrected for its size", "program": "VASP 6.6.1, with our DFT code for the band gap and the permittivities, and pydefect 0.10.1 for the correction", "known_error": "Seven anion vacancies' levels were 0.2 eV from measured ones on average."}, "notes": ["The remaining notes are on the crystal's structure and ground state.", "The gap of a halide in r²SCAN is typically 25 to 35% too narrow, by our tests."], "caution": "Some of these results are doubtful; see the notes after them.", "structure": {"cell": {"a": 6.675, "c": 9.674}, "sites": [["Rb", "2a", 0, 0, 0], ["Zn", "2c", "1/3", "2/3", 0], ["Be", "6k", 0.4561, 0.0559, 0.25], ["F", "6k", 0.4249, 0.2766, 0.25], ["F", "12l", 0.0817, 0.4213, 0.1192]], "relaxed_in": "r²SCAN", "starting_structure": "a calculated one from the Materials Project"}, "values": {"host_band_gap_eV": 14.08, "stable_charges": [1, 0, -1], "transition_levels": [{"charges": "+1/0", "above_valence_band_eV": 10.53, "below_conduction_band_eV": 3.55}, {"charges": "0/-1", "above_valence_band_eV": 10.71, "below_conduction_band_eV": 3.37}]}, "ground_state": {"method": "r²SCAN", "program": "our DFT code", "energy_above_hull_meV_per_atom": 0, "magnetic_order": "none"}, "notes_on_the_results": {"notes": ["Charges from +1 to −1 were calculated, in a supercell of 84 atoms whose images lie 9.7 Å apart. There, at one mean-value k-point, away from Γ, VASP relaxed six defect structures with PBEsol, and then, with r²SCAN, the best at each charge that the defect held. A relaxation stops, often at its first step in the second functional, once it is predicted to gain under 4 meV more in the first or 8 meV in the second, and that gain is counted. One that runs out of steps may have up to 50 meV left. The size correction (after Kumagai and Oba) uses a static permittivity of 4.3 to 5.1 by axis. Of two sites it is on the one that is lowest at a charge of +1, by 0.26 eV in PBEsol. Its other charges were started only there, and on another site its levels may differ.", "VASP then ran DD-RSH-CAM on three of the defect's structures and on the perfect cell, with the atoms held. Those are the states that were stable in r²SCAN or might become so, and the hybrid hasn't tested any other charge. The valence-band top is the perfect cell's highest level, moved by r²SCAN's step from its k-point to the true top, and the gap of 14.1 eV is DD-RSH-CAM's by our DFT code. DD-RSH-CAM's share of exact exchange falls from 100% at short range to 53% at long range, which is the inverse of the crystal's electronic permittivity, and is half way between at 0.3 Å.", "As the Fermi level rises through the gap, the defect's charge goes from +1 to 0, then −1. (+1/0) lies 10.53 eV above the valence-band top and 3.55 eV below the conduction-band bottom. (0/−1) lies 10.71 eV above the valence-band top and 3.37 eV below the conduction-band bottom.", "Counting from the valence-band top, the study from r²SCAN's energies, in HSE06's gap of 8.8 eV, has (+1/0) at 6.32 eV; (0/−1) at 6.48 eV. That puts (+1/0) 2.49 eV and (0/−1) 2.32 eV below HSE06's conduction-band bottom.", "At a charge of +1, its nearest Be (at first 1.53 Å away) moves about 0.5 Å outwards. At a charge of 0, with one unpaired electron and 70% of the atoms' spin on one Zn and one Be, its nearest Be (at first 1.53 Å away) moves about 0.05 Å inwards. At a charge of −1, its nearest Be (at first 1.53 Å away) moves about 0.1 Å inwards.", "The charge 0 is stable by only 0.09 eV, which is within this method's error, so it may not be stable at all. In our tests on seven alkali halides, DD-RSH-CAM's gap was within 0.45 eV of the measured one in five, and 0.8 and 1.3 eV too wide in the two fluorides. So this gap may be too wide, and levels may lie nearer one edge or both than is given."]}, "run_times": {"this_property": ["Our DFT code, r²SCAN DFPT permittivity and Born charges with their ground state (28 atoms, 48 k-points, further k-points of its own for the field's response): 19 s on 16 vCPUs (AMD EPYC).", "Our DFT code, RPA@r²SCAN dielectric matrix at one q-point with its ground state (28 atoms, 4 k-points, 1,557 empty bands, 150 eV screening cutoff): 43 s on 16 vCPUs (Intel Xeon).", "Our DFT code, DD-RSH-CAM single point (28 atoms, 18 k-points): 44 s on 16 vCPUs (Intel Xeon).", "Our DFT code, DD-RSH-CAM's screened stand-in single point with band energies (28 atoms, 18 k-points, bands at 1 k-point): 68 s on 16 vCPUs (Intel Xeon).", "Our DFT code, r²SCAN single point (28 atoms, 48 k-points): 18 s on 4 vCPUs (Intel Xeon).", "Our DFT code, HSE06 single point with band energies (28 atoms, 18 k-points, bands at 1 k-point): 59 s on 16 vCPUs (Intel Xeon).", "Our DFT code, r²SCAN single point with band energies (28 atoms, 75 k-points, bands at 4 k-points): 26 s on 4 vCPUs (Intel Xeon).", "Our DFT code, r²SCAN DFPT Γ-point phonons, permittivity and Born charges with their ground state (28 atoms, 48 k-points, further k-points of its own for the field's response): 1.8 min on 16 vCPUs (Intel Xeon).", "pydefect, finite-size charge corrections, 7 runs: 2 to 3 s each on 4 vCPUs, summing to 16 s.", "Its runs, timed or not, include those on the perfect crystal, and the semilocal search for the defect's structures."]}}